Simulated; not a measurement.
{"material": "Si/Si₀.₆₅₆₂₅Ge₀.₃₄₃₇₅ on Si₀.₆₅₆₂₅Ge₀.₃₄₃₇₅(110)", "family": "junctions of silicon, germanium and tin", "design": {"substrate": "Si0.65625Ge0.34375", "face": "110", "first": "Si", "second": "Si0.65625Ge0.34375"}, "junction": "Si/Si₀.₆₅₆₂₅Ge₀.₃₄₃₇₅ on Si₀.₆₅₆₂₅Ge₀.₃₄₃₇₅(110)", "substrate": "Si0.65625Ge0.34375", "face": "110", "method": "VASP. Each layer is strained to the substrate's lattice and relaxed in r²SCAN+rVV10. Its band edges are HSE06's, plus the shift that spin–orbit coupling gives the valence edge in r²SCAN. A superlattice of the two, relaxed in r²SCAN, lines them up. An alloy's conduction edge is the centre of its lowest unfolded valley. Its valence edge comes from the centre of its cell's three top levels, split again by the standard three-band formula, with its parents' calculated splitting under this strain and the cell's own strength of spin–orbit coupling.", "check_against_measurements": {"summary": "Against 19 measured junctions on (001), the barrier for holes missed by 0.10 eV on average, which passed narrowly. Most were measured by only one laboratory each, 17 have pure silicon as one side, and only three differ in tin, by up to 10%. The four barriers for electrons all join silicon to alloys with at most 35% germanium, so those in germanium-rich or tin alloys are unchecked, as are junctions of germanium with its tin alloys, the (110) face and the gaps.", "properties": {"barrier for holes": {"bar": "met", "least_change_taken_as_resolved": "0.2 eV"}, "barrier for electrons": {"bar": "missed, with only four measured junctions against the six needed, though those were 0.05 eV off on average", "least_change_taken_as_resolved": "0.2 eV"}}}, "limits": "The atoms are at rest and the interfaces abrupt. Each layer is taken as coherent and uniform, whether or not it could be grown so. This method's gaps are mostly too small, by up to about 0.3 eV in cubic III–V compounds, 0.5 in cubic II–VI ones and 0.9 in ZnO, so it can close a narrow gap that is really open. Against the centre of the top levels in cells of 256 atoms, in r²SCAN without spin–orbit coupling, an alloy's valence edge was mostly within 0.04 eV, but up to 0.12 too low in alloys of very unlike anions, whose highest, partly localised level lay up to 0.18 above it. The small cell also mixes the valleys, so the conduction edge can lie 0.3 eV above the cell's lowest level, and is then uncertain by about 0.1.", "definition": "A barrier is the step in energy that a carrier meets in passing from the first layer into the second, as the mean of the superlattice's two interfaces. For electrons it is the second layer's conduction edge less the first's, and for holes the first layer's valence edge less the second's.", "barriers_eV": {"HSE06": {"electrons": 0.198, "holes": -0.157}, "HSE06 with spin–orbit coupling": {"electrons": 0.198, "holes": -0.201}}, "alignment_as_calculated": "of type II, with electrons in the first layer and holes in the second, whose edges lie 0.82 eV apart, though its smaller barrier is near enough to zero for the method's error to change the type", "first_layer": {"material": "Si", "cell": "four atoms", "unstrained_a_by_Vegards_law_A": 5.432, "mean_strain_in_plane_percent": 1.38, "strain_along_growth_axis_percent": -0.64, "mean_tensile_stress_in_plane_GPa": 3.0, "mean_bond_lengths_A": {"Si–Si": 2.369}, "band_gap_eV": {"HSE06": 1.025, "HSE06 with spin–orbit coupling": 1.023}, "HSE06_valleys_above_conduction_edge_eV": {"Δ": [0.0, 0.0, 0.06], "X": [0.16, 0.16, 0.09], "L": [0.9, 0.9, 1.1, 1.1], "Γ": [2.03]}, "r2SCAN_splitting_of_top_two_valence_bands_eV": 0.165, "structure_before_relaxing": {"cell_A": [[3.894, 0.0, 0.0], [0.0, 5.507, 0.0], [0.0, 0.0, 3.81]], "symbols": ["Si", "Si", "Si", "Si"], "positions_A": [[0.0, 0.0, 0.952], [0.0, 1.377, 2.857], [1.947, 2.754, 2.857], [1.947, 4.13, 0.952]]}, "structure_after_relaxing": {"cell_A": [[3.894, 0.0, 0.0], [0.0, 5.507, 0.0], [0.0, 0.0, 3.816]], "symbols": ["Si", "Si", "Si", "Si"], "positions_A": [[-0.0, -0.007, 0.954], [0.0, 1.383, 2.862], [1.947, 2.747, 2.862], [1.947, 4.137, 0.954]]}}, "second_layer": {"material": "Si0.65625Ge0.34375", "cell": "one special quasirandom structure of 32 atoms", "unstrained_a_by_Vegards_law_A": 5.507, "mean_strain_in_plane_percent": 0.0, "strain_along_growth_axis_percent": -0.2, "mean_tensile_stress_in_plane_GPa": 0.3, "mean_bond_lengths_A": {"Ge–Ge": 2.434, "Si–Ge": 2.392, "Si–Si": 2.36}, "band_gap_eV": {"HSE06": 1.066, "HSE06 with spin–orbit coupling": 1.02}, "HSE06_valleys_above_conduction_edge_eV": {"Δ": [0.01, 0.01, 0.0], "X": [0.11, 0.12, 0.09], "L": [0.63, 0.61, 0.63, 0.66], "Γ": [1.92]}, "splitting_of_top_two_valence_bands_from_its_parents_under_this_strain_eV": 0.0, "small_cells_own_highest_level_above_the_valence_edge_eV": 0.009, "structure_before_relaxing": {"cell_A": [[7.788, 0.0, 0.0], [0.0, 11.014, 0.0], [0.0, 0.0, 7.788]], "symbols": ["Si", "Si", "Si", "Ge", "Si", "Ge", "Ge", "Si", "Si", "Si", "Si", "Si", "Si", "Si", "Si", "Ge", "Ge", "Ge", "Ge", "Si", "Ge", "Si", "Ge", "Si", "Ge", "Si", "Si", "Si", "Si", "Si", "Ge", "Si"], "positions_A": [[0.0, 0.0, 0.974], [0.0, 1.377, 2.921], [1.947, 2.754, 2.921], [1.947, 4.13, 0.974], [0.0, 0.0, 4.868], [0.0, 1.377, 6.815], [1.947, 2.754, 6.815], [1.947, 4.13, 4.868], [0.0, 5.507, 0.974], [0.0, 6.884, 2.921], [1.947, 8.26, 2.921], [1.947, 9.637, 0.974], [0.0, 5.507, 4.868], [0.0, 6.884, 6.815], [1.947, 8.26, 6.815], [1.947, 9.637, 4.868], [3.894, 0.0, 0.974], [3.894, 1.377, 2.921], [5.841, 2.754, 2.921], [5.841, 4.13, 0.974], [3.894, 0.0, 4.868], [3.894, 1.377, 6.815], [5.841, 2.754, 6.815], [5.841, 4.13, 4.868], [3.894, 5.507, 0.974], [3.894, 6.884, 2.921], [5.841, 8.26, 2.921], [5.841, 9.637, 0.974], [3.894, 5.507, 4.868], [3.894, 6.884, 6.815], [5.841, 8.26, 6.815], [5.841, 9.637, 4.868]]}, "structure_after_relaxing": {"cell_A": [[7.788, 0.0, 0.0], [0.0, 11.014, 0.0], [0.0, 0.0, 7.772]], "symbols": ["Si", "Si", "Si", "Ge", "Si", "Ge", "Ge", "Si", "Si", "Si", "Si", "Si", "Si", "Si", "Si", "Ge", "Ge", "Ge", "Ge", "Si", "Ge", "Si", "Ge", "Si", "Ge", "Si", "Si", "Si", "Si", "Si", "Ge", "Si"], "positions_A": [[0.007, -0.034, 1.004], [0.021, 1.357, 2.919], [1.911, 2.758, 2.944], [1.916, 4.14, 1.0], [-0.02, -0.017, 4.827], [-0.008, 1.328, 6.798], [1.961, 2.756, 6.771], [1.941, 4.161, 4.83], [-0.021, 5.538, 0.974], [-0.007, 6.885, 2.915], [1.94, 8.229, 2.894], [1.923, 9.595, 0.973], [0.006, 5.522, 4.854], [0.021, 6.859, 6.8], [1.933, 8.227, 6.822], [1.918, 9.6, 4.857], [3.888, -0.032, 0.954], [3.873, 1.407, 2.914], [5.88, 2.787, 2.915], [5.869, 4.168, 0.972], [3.918, -0.016, 4.876], [3.902, 1.378, 6.802], [5.827, 2.786, 6.801], [5.845, 4.188, 4.857], [3.915, 5.538, 0.983], [3.9, 6.916, 2.939], [5.848, 8.255, 2.92], [5.865, 9.622, 0.999], [3.887, 5.524, 4.847], [3.874, 6.89, 6.777], [5.856, 8.255, 6.794], [5.87, 9.627, 4.829]]}}, "superlattice_before_relaxing": {"cell_A": [[7.788, 0.0, 0.0], [0.0, 11.014, 0.0], [0.0, 0.0, 30.81]], "symbols": ["Si", "Si", "Si", "Si", "Si", "Si", "Si", "Si", "Si", "Si", "Si", "Si", "Si", "Si", "Si", "Si", "Si", "Si", "Si", "Si", "Si", "Si", "Si", "Si", "Si", "Si", "Si", "Si", "Si", "Si", "Si", "Si", "Si", "Si", "Si", "Si", "Si", "Si", "Si", "Si", "Si", "Si", "Si", "Si", "Si", "Si", "Si", "Si", "Si", "Si", "Si", "Si", "Si", "Si", "Si", "Si", "Si", "Si", "Si", "Si", "Si", "Si", "Si", "Si", "Si", "Si", "Si", "Ge", "Si", "Ge", "Ge", "Si", "Si", "Si", "Si", "Si", "Si", "Si", "Si", "Ge", "Ge", "Ge", "Ge", "Si", "Ge", "Si", "Ge", "Si", "Ge", "Si", "Si", "Si", "Si", "Si", "Ge", "Si", "Si", "Si", "Si", "Ge", "Si", "Ge", "Ge", "Si", "Si", "Si", "Si", "Si", "Si", "Si", "Si", "Ge", "Ge", "Ge", "Ge", "Si", "Ge", "Si", "Ge", "Si", "Ge", "Si", "Si", "Si", "Si", "Si", "Ge", "Si"], "positions_A": [[0.0, 11.007, 0.954], [0.0, 1.383, 2.862], [1.947, 2.747, 2.862], [1.947, 4.137, 0.954], [0.0, 11.007, 4.771], [0.0, 1.383, 6.679], [1.947, 2.747, 6.679], [1.947, 4.137, 4.771], [0.0, 11.007, 8.587], [0.0, 1.383, 10.495], [1.947, 2.747, 10.495], [1.947, 4.137, 8.587], [0.0, 11.007, 12.403], [0.0, 1.383, 14.312], [1.947, 2.747, 14.312], [1.947, 4.137, 12.403], [0.0, 5.5, 0.954], [0.0, 6.89, 2.862], [1.947, 8.254, 2.862], [1.947, 9.644, 0.954], [0.0, 5.5, 4.771], [0.0, 6.89, 6.679], [1.947, 8.254, 6.679], [1.947, 9.644, 4.771], [0.0, 5.5, 8.587], [0.0, 6.89, 10.495], [1.947, 8.254, 10.495], [1.947, 9.644, 8.587], [0.0, 5.5, 12.403], [0.0, 6.89, 14.312], [1.947, 8.254, 14.312], [1.947, 9.644, 12.403], [3.894, 11.007, 0.954], [3.894, 1.383, 2.862], [5.841, 2.747, 2.862], [5.841, 4.137, 0.954], [3.894, 11.007, 4.771], [3.894, 1.383, 6.679], [5.841, 2.747, 6.679], [5.841, 4.137, 4.771], [3.894, 11.007, 8.587], [3.894, 1.383, 10.495], [5.841, 2.747, 10.495], [5.841, 4.137, 8.587], [3.894, 11.007, 12.403], [3.894, 1.383, 14.312], [5.841, 2.747, 14.312], [5.841, 4.137, 12.403], [3.894, 5.5, 0.954], [3.894, 6.89, 2.862], [5.841, 8.254, 2.862], [5.841, 9.644, 0.954], [3.894, 5.5, 4.771], [3.894, 6.89, 6.679], [5.841, 8.254, 6.679], [5.841, 9.644, 4.771], [3.894, 5.5, 8.587], [3.894, 6.89, 10.495], [5.841, 8.254, 10.495], [5.841, 9.644, 8.587], [3.894, 5.5, 12.403], [3.894, 6.89, 14.312], [5.841, 8.254, 14.312], [5.841, 9.644, 12.403], [0.007, 10.98, 16.269], [0.021, 1.357, 18.185], [1.911, 2.758, 18.209], [1.916, 4.14, 16.266], [7.768, 10.997, 20.092], [7.78, 1.328, 22.064], [1.961, 2.756, 22.037], [1.941, 4.161, 20.095], [7.767, 5.538, 16.239], [7.781, 6.885, 18.18], [1.94, 8.229, 18.16], [1.923, 9.595, 16.238], [0.006, 5.522, 20.12], [0.021, 6.859, 22.066], [1.933, 8.227, 22.088], [1.918, 9.6, 20.123], [3.888, 10.982, 16.219], [3.873, 1.407, 18.18], [5.88, 2.787, 18.181], [5.869, 4.168, 16.237], [3.918, 10.998, 20.142], [3.902, 1.378, 22.067], [5.827, 2.786, 22.066], [5.845, 4.188, 20.123], [3.915, 5.538, 16.248], [3.9, 6.916, 18.205], [5.848, 8.255, 18.186], [5.865, 9.622, 16.265], [3.887, 5.524, 20.112], [3.874, 6.89, 22.043], [5.856, 8.255, 22.059], [5.87, 9.627, 20.094], [0.007, 10.98, 24.042], [0.021, 1.357, 25.957], [1.911, 2.758, 25.982], [1.916, 4.14, 24.038], [7.768, 10.997, 27.865], [7.78, 1.328, 29.836], [1.961, 2.756, 29.809], [1.941, 4.161, 27.868], [7.767, 5.538, 24.012], [7.781, 6.885, 25.953], [1.94, 8.229, 25.932], [1.923, 9.595, 24.011], [0.006, 5.522, 27.892], [0.021, 6.859, 29.838], [1.933, 8.227, 29.86], [1.918, 9.6, 27.896], [3.888, 10.982, 23.992], [3.873, 1.407, 25.953], [5.88, 2.787, 25.954], [5.869, 4.168, 24.01], [3.918, 10.998, 27.914], [3.902, 1.378, 29.84], [5.827, 2.786, 29.839], [5.845, 4.188, 27.896], [3.915, 5.538, 24.021], [3.9, 6.916, 25.977], [5.848, 8.255, 25.958], [5.865, 9.622, 24.037], [3.887, 5.524, 27.885], [3.874, 6.89, 29.815], [5.856, 8.255, 29.832], [5.87, 9.627, 27.867]]}, "superlattice_after_relaxing": {"cell_A": [[7.788, 0.0, 0.0], [0.0, 11.014, 0.0], [0.0, 0.0, 30.81]], "symbols": ["Si", "Si", "Si", "Si", "Si", "Si", "Si", "Si", "Si", "Si", "Si", "Si", "Si", "Si", "Si", "Si", "Si", "Si", "Si", "Si", "Si", "Si", "Si", "Si", "Si", "Si", "Si", "Si", "Si", "Si", "Si", "Si", "Si", "Si", "Si", "Si", "Si", "Si", "Si", "Si", "Si", "Si", "Si", "Si", "Si", "Si", "Si", "Si", "Si", "Si", "Si", "Si", "Si", "Si", "Si", "Si", "Si", "Si", "Si", "Si", "Si", "Si", "Si", "Si", "Si", "Si", "Si", "Ge", "Si", "Ge", "Ge", "Si", "Si", "Si", "Si", "Si", "Si", "Si", "Si", "Ge", "Ge", "Ge", "Ge", "Si", "Ge", "Si", "Ge", "Si", "Ge", "Si", "Si", "Si", "Si", "Si", "Ge", "Si", "Si", "Si", "Si", "Ge", "Si", "Ge", "Ge", "Si", "Si", "Si", "Si", "Si", "Si", "Si", "Si", "Ge", "Ge", "Ge", "Ge", "Si", "Ge", "Si", "Ge", "Si", "Ge", "Si", "Si", "Si", "Si", "Si", "Ge", "Si"], "positions_A": [[0.002, 10.982, 0.975], [0.002, 1.383, 2.864], [1.948, 2.745, 2.871], [1.95, 4.154, 0.984], [-0.001, 11.012, 4.776], [-0.0, 1.386, 6.685], [1.946, 2.75, 6.683], [1.946, 4.138, 4.776], [-0.0, 11.01, 8.593], [-0.0, 1.39, 10.499], [1.948, 2.752, 10.494], [1.946, 4.141, 8.588], [-0.002, 11.008, 12.401], [-0.002, 1.366, 14.319], [1.939, 2.726, 14.29], [1.946, 4.139, 12.403], [0.002, 5.501, 0.963], [0.001, 6.9, 2.864], [1.949, 8.258, 2.872], [1.951, 9.629, 0.954], [-0.001, 5.502, 4.77], [-0.001, 6.892, 6.679], [1.946, 8.256, 6.681], [1.946, 9.65, 4.776], [-0.0, 5.504, 8.589], [0.0, 6.892, 10.499], [1.948, 8.256, 10.5], [1.947, 9.645, 8.59], [-0.001, 5.499, 12.405], [-0.003, 6.896, 14.307], [1.937, 8.258, 14.307], [1.946, 9.652, 12.404], [3.891, 11.005, 0.964], [3.892, 1.383, 2.869], [5.84, 2.744, 2.869], [5.837, 4.162, 0.988], [3.894, 11.011, 4.777], [3.894, 1.387, 6.681], [5.841, 2.75, 6.685], [5.842, 4.136, 4.776], [3.894, 11.009, 8.585], [3.894, 1.388, 10.487], [5.84, 2.751, 10.495], [5.841, 4.142, 8.59], [3.896, 11.012, 12.39], [3.897, 1.394, 14.284], [5.85, 2.745, 14.31], [5.842, 4.138, 12.405], [3.891, 5.513, 0.962], [3.893, 6.898, 2.87], [5.838, 8.256, 2.873], [5.836, 9.648, 0.973], [3.894, 5.499, 4.771], [3.894, 6.892, 6.678], [5.841, 8.256, 6.683], [5.841, 9.649, 4.778], [3.893, 5.504, 8.587], [3.893, 6.89, 10.497], [5.84, 8.253, 10.5], [5.841, 9.645, 8.592], [3.895, 5.503, 12.409], [3.896, 6.922, 14.295], [5.85, 8.266, 14.311], [5.842, 9.65, 12.402], [0.005, 11.006, 16.248], [0.02, 1.356, 18.182], [1.91, 2.761, 18.2], [1.912, 4.122, 16.235], [7.768, 10.992, 20.085], [7.781, 1.325, 22.056], [1.963, 2.755, 22.032], [1.943, 4.161, 20.09], [7.764, 5.536, 16.231], [7.78, 6.875, 18.178], [1.938, 8.224, 18.149], [1.917, 9.609, 16.238], [0.007, 5.521, 20.12], [0.022, 6.857, 22.065], [1.933, 8.225, 22.085], [1.918, 9.593, 20.117], [3.891, 10.982, 16.21], [3.875, 1.408, 18.173], [5.883, 2.791, 18.173], [5.873, 4.143, 16.204], [3.918, 10.994, 20.135], [3.903, 1.374, 22.065], [5.827, 2.784, 22.059], [5.845, 4.191, 20.117], [3.918, 5.525, 16.242], [3.901, 6.909, 18.197], [5.851, 8.253, 18.175], [5.872, 9.618, 16.246], [3.887, 5.526, 20.111], [3.873, 6.888, 22.043], [5.857, 8.253, 22.055], [5.871, 9.621, 20.086], [0.008, 10.978, 24.036], [0.021, 1.349, 25.954], [1.909, 2.753, 25.985], [1.916, 4.136, 24.04], [7.769, 10.996, 27.866], [7.783, 1.347, 29.827], [1.97, 2.779, 29.832], [1.943, 4.159, 27.869], [7.766, 5.535, 24.011], [7.781, 6.882, 25.95], [1.939, 8.226, 25.927], [1.923, 9.593, 24.007], [0.007, 5.524, 27.891], [0.024, 6.853, 29.843], [1.942, 8.222, 29.865], [1.917, 9.59, 27.895], [3.888, 10.98, 23.994], [3.873, 1.402, 25.962], [5.881, 2.783, 25.954], [5.87, 4.163, 24.007], [3.915, 10.993, 27.929], [3.898, 1.367, 29.869], [5.817, 2.789, 29.84], [5.843, 4.188, 27.894], [3.917, 5.536, 24.021], [3.901, 6.917, 25.976], [5.849, 8.256, 25.955], [5.867, 9.621, 24.033], [3.885, 5.522, 27.88], [3.871, 6.858, 29.831], [5.847, 8.241, 29.832], [5.87, 9.62, 27.869]]}, "run_times": ["r²SCAN+rVV10 relaxation of a strained layer in VASP, 2 runs (4 to 32 atoms): 63 to 997 s each on 16 vCPUs (AMD EPYC, Intel Xeon).", "r²SCAN and HSE06 levels of a strained layer in VASP, 2 runs (4 to 32 atoms): 30 to 1,185 s each on 16 vCPUs (AMD EPYC).", "r²SCAN levels of a strained layer, without and with spin–orbit coupling, in VASP, 2 runs (4 to 32 atoms): 43 to 430 s each on 16 vCPUs (Intel Xeon).", "r²SCAN relaxation of the superlattice in VASP (128 atoms): 794 s on 60 vCPUs (Intel Xeon)."]}